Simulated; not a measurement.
{"material": "amorphous SiO₂/largely crystalline HfO₂ with an oxide layer of 75% U and 25% Yb", "family": "dipole layers between amorphous silica and largely crystalline hafnia", "design": {"dopant": "U", "codopant": "Yb", "share": 25}, "added_cations_1e14_per_cm2": {"U": 5.44, "Yb": 1.81}, "method": "Learned potentials made this structure. NEP89 quenched the two films, and PET-MAD relaxed them, and then, with every mass set to 25 u, melted the middle of the stack at 5000 K, held it at 3200 K for 4.5 ps, cooled it to 1400 K in 9 ps and then to 100 K, and relaxed it. r²SCAN in VASP at 420 eV (PAW, Γ point, dipole correction) then relaxed it for up to 12 steps, towards 0.12 eV/Å. Atoms tagged 0 stayed where the potentials put them, and those tagged 2 moved as one body. A threshold shift is the vacuum step of a blank, which is the same stack with a layer of HfO₂, less this stack's. The learned potential is poor for open 4f shells, so it melted Lu in place of Yb, and only the DFT relaxation tells the two apart. There Yb is trivalent, with its 4f electrons held in the core, so their levels are left out of the gap. Our DFT code has no PAW file of Eu, Gd or Yb with 4f in the core, so VASP calculated these cells. The undoped ones are our DFT code's.", "check_against_measurements": "This method missed its check: for six elements, differences between mean shifts were 0.32 V off, where 0.25 was allowed and predicting no change gives 0.44. That supports a large change's direction, and not its size. The other quantities are unchecked. No measured shift was compared for U. No measured shift was compared for Yb.", "limits": "There is no silicon channel, gate metal or fixed charge, and the layer was put at the interface by hand. The potentials have no explicit long-range electrostatics. PET-MAD's energies favour large dipoles more than r²SCAN's do, so it probably exaggerates differences between layers. The slab's free faces can set its gap. The melt's height is fixed by an assumed volume for each oxide, which the added thickness mostly repeats.", "note": "This is one small glass. Its step scatters from glass to glass by 0.6 to 1.2 V, depending on the layer, so only the mean of many is a prediction. A state's shares are of its weight inside VASP's PAW spheres, and another division would give other shares.", "zero_of_the_shifts": "The blank only adds HfO₂ to HfO₂, which should shift nothing, yet its vacuum step lies 0.26 ± 0.05 V from that of the stack with no layer, for an unknown cause. So the zero of these shifts is unsure by about that much, and those from the blank were mostly more negative than the measured ones. This layer's mean shift is negative from the blank and positive from the stack with no layer, so the calculation doesn't show which way it moves a threshold.", "threshold_shift_of_all_cells_V": {"mean": -0.079, "standard_error": 0.065, "cells": 127, "mean_from_the_stack_with_no_layer": 0.186}, "r2SCAN": {"vacuum_step_hafnia_less_silica_eV": -1.512, "slab_gap_eV": 1.828, "highest_filled_state_shares": {"O": 0.91, "Si": 0.0, "Hf": 0.06, "Yb": 0.01, "U": 0.02}, "lowest_empty_state_shares": {"O": 0.04, "Si": 0.0, "Hf": 0.0, "Yb": 0.0, "U": 0.96}, "threshold_shift_V": -0.412, "largest_force_left_eV_per_angstrom": 0.08, "dopants": {"U": {"effective_coordination_number": 4.71, "oxygen_bond_angstrom": 2.023, "share_of_its_oxygens_on_Si": 0.21, "share_of_its_oxygens_on_Hf": 0.5}, "Yb": {"effective_coordination_number": 5.71, "oxygen_bond_angstrom": 2.233, "share_of_its_oxygens_on_Si": 0.15, "share_of_its_oxygens_on_Hf": 0.54}}, "Si_O_Si_bridges": 43, "oxygens_on_one_Si": 10, "O_O_bonds": 0}, "structure_from_the_learned_potentials": {"cell_angstrom": [10.5, 10.5, 30.0], "elements": "O O O O O Si O Si O O O O Si O Si O Si O Si O O O O Si O Si Si Si O Si O O O Si O Si Si O Si Si O O Si O O Si O Si O O O O O O O Si Si O O O O Si O O O O O O Si O O Si O O O O Hf O Hf Hf Hf Hf O O O O O O O Hf O O O O O O Hf O Hf Hf O O O O O O Hf O O O O Hf O Hf O O O Hf O Hf O O O O Hf O O O O O Hf Hf Hf O O Hf Hf O O Hf O Hf Hf Hf O O O O O O O Yb Yb O O U U O U O O O O O O O O U O U U O O", "tags": "11101000101010011001111111101001000111111101001000110011101000000100001011211122222121222121112122121111212211212121222222112212221211111211211211111111111111111111111111111", "positions_angstrom": [[4.826, 1.358, 10.5], [2.218, 7.898, 9.913], [8.661, 6.041, 12.009], [7.817, 4.798, 7.915], [2.326, 5.667, 21.19], [1.522, 1.25, 6.164], [5.402, 3.393, 7.658], [4.64, 0.647, 6.296], [5.713, 9.48, 9.81], [2.52, 8.545, 5.344], [4.185, 4.541, 9.711], [1.077, 5.396, 6.645], [4.685, 0.186, 9.374], [9.558, 6.74, 7.876], [8.636, 4.002, 6.759], [9.254, 1.117, 9.08], [4.49, 5.106, 11.197], [3.071, 0.876, 6.05], [10.462, 2.067, 8.518], [8.176, 0.122, 18.893], [1.039, 3.161, 15.073], [7.587, 6.708, 9.696], [3.335, 7.723, 15.071], [9.972, 5.307, 11.36], [0.657, 2.706, 9.85], [2.144, 7.119, 11.341], [2.063, 7.109, 14.261], [1.106, 8.886, 6.062], [6.725, 7.877, 11.794], [4.436, 5.568, 5.663], [0.708, 10.421, 5.602], [10.21, 3.888, 12.075], [4.964, 9.688, 5.662], [10.241, 6.297, 6.457], [1.336, 2.779, 5.559], [7.578, 10.24, 17.361], [7.265, 6.459, 11.276], [8.216, 9.813, 10.69], [5.953, 1.379, 11.697], [8.67, 0.87, 10.579], [6.077, 5.374, 11.417], [9.556, 4.982, 9.831], [2.011, 4.146, 6.191], [9.863, 1.273, 11.613], [1.316, 8.785, 7.688], [4.153, 4.334, 8.143], [4.004, 4.023, 12.278], [5.995, 3.208, 6.134], [0.04, 7.7, 5.679], [4.352, 5.691, 7.284], [9.265, 8.238, 20.977], [1.967, 7.864, 12.786], [7.597, 3.036, 6.028], [9.241, 5.176, 5.79], [3.154, 10.159, 9.292], [0.383, 2.533, 11.452], [6.712, 9.318, 11.097], [9.753, 3.099, 7.5], [7.692, 5.341, 19.142], [5.626, 4.54, 5.269], [3.855, 8.33, 7.583], [4.02, 8.399, 5.953], [4.667, 7.1, 5.217], [5.421, 1.825, 5.53], [1.115, 1.322, 7.709], [3.959, 2.866, 19.211], [2.792, 3.655, 7.544], [5.012, 0.698, 7.88], [2.661, 8.774, 8.606], [3.067, 4.83, 5.149], [1.726, 2.371, 12.317], [8.626, 5.834, 8.845], [5.613, 2.152, 13.046], [2.337, 3.065, 21.148], [2.3, 2.041, 24.85], [3.934, 0.327, 19.305], [4.028, 4.219, 20.789], [7.543, 7.893, 19.126], [7.55, 8.439, 24.422], [2.298, 5.852, 23.327], [0.549, 8.44, 24.425], [0.55, 3.188, 24.425], [7.55, 6.966, 23.034], [0.624, 0.432, 19.29], [0.549, 9.69, 22.84], [2.231, 7.619, 17.47], [0.55, 1.717, 23.035], [5.8, 7.294, 24.849], [0.55, 4.44, 22.842], [3.941, 3.988, 17.4], [9.297, 9.733, 24.796], [5.614, 5.084, 17.718], [5.768, 3.018, 20.853], [9.708, 6.536, 17.396], [9.298, 2.041, 24.848], [9.27, 0.261, 21.235], [4.05, 8.438, 24.426], [7.548, 1.716, 23.034], [4.165, 9.39, 20.711], [5.799, 5.852, 23.327], [5.732, 5.591, 20.982], [3.028, 10.052, 16.779], [5.985, 10.077, 17.821], [2.262, 0.33, 21.266], [2.299, 7.292, 24.851], [4.201, 7.968, 19.052], [5.798, 0.603, 23.324], [9.299, 7.292, 24.85], [5.927, 0.333, 20.984], [3.117, 1.579, 14.603], [4.047, 4.438, 22.844], [0.416, 9.56, 20.732], [7.549, 9.689, 22.839], [0.544, 4.16, 20.782], [4.047, 9.688, 22.841], [5.263, 10.41, 15.192], [2.297, 9.734, 24.799], [2.298, 0.603, 23.325], [0.55, 6.967, 23.036], [9.299, 0.604, 23.324], [5.799, 2.043, 24.849], [5.798, 4.484, 24.801], [2.173, 5.479, 13.914], [9.254, 5.527, 21.202], [7.549, 3.188, 24.425], [4.049, 1.716, 23.036], [0.814, 2.928, 19.2], [4.049, 6.965, 23.038], [7.547, 4.439, 22.842], [2.296, 4.483, 24.802], [5.634, 1.586, 19.273], [9.3, 5.853, 23.326], [7.62, 9.434, 20.656], [7.534, 1.083, 16.406], [1.878, 4.908, 17.045], [9.546, 1.905, 18.848], [2.283, 1.6, 19.669], [9.299, 4.482, 24.798], [3.643, 5.358, 19.075], [5.926, 6.702, 19.219], [5.8, 9.734, 24.798], [7.575, 4.039, 20.702], [9.245, 6.782, 19.486], [4.049, 3.188, 24.426], [8.481, 9.114, 16.696], [7.456, 2.638, 19.004], [0.698, 7.087, 15.175], [9.457, 3.552, 17.567], [8.987, 4.898, 15.424], [6.16, 10.34, 12.217], [2.467, 2.166, 17.282], [7.37, 3.932, 17.187], [10.455, 8.455, 16.719], [5.851, 8.288, 20.882], [0.761, 10.026, 15.198], [4.329, 8.752, 16.718], [5.837, 1.684, 15.162], [3.993, 3.922, 15.373], [0.111, 4.945, 16.263], [9.32, 3.012, 20.714], [2.298, 8.375, 20.759], [0.847, 6.14, 11.286], [0.314, 8.221, 19.046], [3.607, 6.425, 11.414], [5.633, 7.497, 16.884], [6.728, 3.306, 15.152], [7.363, 1.788, 10.949], [2.185, 6.9, 19.257], [5.391, 2.437, 17.266], [2.742, 3.464, 13.814], [1.465, 1.088, 15.99], [10.29, 1.105, 17.055], [0.522, 5.604, 19.37]]}, "structure_after_r2SCAN": {"cell_angstrom": [10.5, 10.5, 30.0], "elements": "O O O O O Si O Si O O O O Si O Si O Si O Si O O O O Si O Si Si Si O Si O O O Si O Si Si O Si Si O O Si O O Si O Si O O O O O O O Si Si O O O O Si O O O O O O Si O O Si O O O O Hf O Hf Hf Hf Hf O O O O O O O Hf O O O O O O Hf O Hf Hf O O O O O O Hf O O O O Hf O Hf O O O Hf O Hf O O O O Hf O O O O O Hf Hf Hf O O Hf Hf O O Hf O Hf Hf Hf O O O O O O O Yb Yb O O U U O U O O O O O O O O U O U U O O", "tags": "11101000101010011001111111101001000111111101001000110011101000000100001011211122222121222121112122121111212211212121222222112212221211111211211211111111111111111111111111111", "positions_angstrom": [[4.848, 1.357, 10.494], [2.233, 7.875, 9.9], [8.726, 6.067, 12.007], [7.817, 4.798, 7.915], [2.516, 5.614, 21.072], [1.522, 1.25, 6.164], [5.402, 3.393, 7.658], [4.64, 0.647, 6.296], [5.74, 9.485, 9.823], [2.52, 8.545, 5.344], [4.219, 4.559, 9.701], [1.077, 5.396, 6.645], [4.699, 0.178, 9.372], [9.558, 6.74, 7.876], [8.636, 4.002, 6.759], [9.264, 1.12, 9.097], [4.564, 5.13, 11.163], [3.071, 0.876, 6.05], [10.462, 2.067, 8.518], [8.356, 0.073, 18.805], [1.212, 3.122, 15.016], [7.612, 6.729, 9.707], [3.491, 7.726, 14.99], [10.014, 5.298, 11.348], [0.673, 2.711, 9.842], [2.193, 7.097, 11.319], [2.217, 7.059, 14.221], [1.106, 8.886, 6.062], [6.764, 7.886, 11.818], [4.436, 5.568, 5.663], [0.708, 10.421, 5.602], [10.233, 3.875, 12.069], [4.964, 9.688, 5.662], [10.241, 6.297, 6.457], [1.336, 2.779, 5.559], [7.742, 10.158, 17.295], [7.319, 6.478, 11.29], [8.253, 9.809, 10.719], [5.969, 1.384, 11.686], [8.705, 0.866, 10.601], [6.141, 5.378, 11.417], [9.565, 4.984, 9.828], [2.011, 4.146, 6.191], [9.91, 1.268, 11.626], [1.316, 8.785, 7.688], [4.153, 4.334, 8.143], [4.061, 4.011, 12.199], [5.995, 3.208, 6.134], [0.04, 7.7, 5.679], [4.352, 5.691, 7.284], [9.462, 8.204, 20.859], [2.03, 7.828, 12.771], [7.597, 3.036, 6.028], [9.241, 5.176, 5.79], [3.168, 10.144, 9.314], [0.423, 2.532, 11.442], [6.741, 9.322, 11.108], [9.753, 3.099, 7.5], [7.868, 5.305, 19.033], [5.626, 4.54, 5.269], [3.855, 8.33, 7.583], [4.02, 8.399, 5.953], [4.667, 7.1, 5.217], [5.421, 1.825, 5.53], [1.115, 1.322, 7.709], [4.157, 2.846, 19.121], [2.792, 3.655, 7.544], [5.012, 0.698, 7.88], [2.661, 8.774, 8.606], [3.067, 4.83, 5.149], [1.802, 2.388, 12.27], [8.626, 5.834, 8.845], [5.589, 2.143, 13.043], [2.541, 3.026, 21.039], [2.494, 1.984, 24.732], [4.143, 0.319, 19.241], [4.223, 4.18, 20.694], [7.721, 7.834, 19.051], [7.744, 8.382, 24.305], [2.492, 5.796, 23.21], [0.743, 8.383, 24.308], [0.744, 3.131, 24.307], [7.744, 6.909, 22.917], [0.823, 0.384, 19.205], [0.743, 9.633, 22.723], [2.421, 7.565, 17.355], [0.744, 1.66, 22.917], [5.994, 7.237, 24.731], [0.744, 4.383, 22.724], [4.104, 3.937, 17.337], [9.491, 9.676, 24.678], [5.788, 5.012, 17.603], [5.957, 2.977, 20.759], [9.894, 6.467, 17.337], [9.492, 1.984, 24.731], [9.467, 0.22, 21.115], [4.244, 8.382, 24.308], [7.742, 1.659, 22.917], [4.345, 9.364, 20.613], [5.993, 5.795, 23.209], [5.934, 5.54, 20.876], [3.152, 10.03, 16.808], [6.154, 10.003, 17.756], [2.458, 0.271, 21.149], [2.493, 7.235, 24.733], [4.35, 7.95, 18.954], [5.992, 0.546, 23.207], [9.493, 7.235, 24.732], [6.133, 0.284, 20.882], [3.164, 1.467, 14.57], [4.241, 4.381, 22.726], [0.609, 9.518, 20.634], [7.743, 9.632, 22.721], [0.737, 4.11, 20.685], [4.241, 9.632, 22.724], [5.374, 10.344, 15.156], [2.491, 9.677, 24.681], [2.492, 0.546, 23.208], [0.744, 6.91, 22.918], [9.493, 0.547, 23.206], [5.993, 1.986, 24.732], [5.992, 4.427, 24.683], [2.393, 5.428, 13.913], [9.432, 5.48, 21.093], [7.743, 3.131, 24.308], [4.243, 1.659, 22.918], [0.985, 2.866, 19.142], [4.243, 6.908, 22.921], [7.741, 4.382, 22.724], [2.49, 4.426, 24.684], [5.825, 1.562, 19.205], [9.493, 5.796, 23.208], [7.8, 9.38, 20.561], [7.68, 0.983, 16.299], [2.106, 4.871, 17.027], [9.73, 1.844, 18.811], [2.475, 1.567, 19.57], [9.493, 4.425, 24.681], [3.881, 5.35, 19.006], [6.098, 6.653, 19.114], [5.994, 9.677, 24.68], [7.756, 4.001, 20.599], [9.418, 6.73, 19.412], [4.243, 3.131, 24.308], [8.65, 9.036, 16.639], [7.647, 2.598, 18.91], [0.86, 6.986, 15.145], [9.667, 3.499, 17.513], [9.143, 4.824, 15.418], [6.189, 10.354, 12.225], [2.631, 2.12, 17.271], [7.575, 3.909, 17.094], [10.623, 8.397, 16.648], [6.017, 8.246, 20.754], [0.958, 9.897, 15.197], [4.473, 8.728, 16.66], [5.982, 1.629, 15.138], [4.196, 3.762, 15.295], [0.296, 4.884, 16.249], [9.498, 2.986, 20.614], [2.491, 8.314, 20.674], [0.914, 6.09, 11.283], [0.534, 8.158, 18.96], [3.674, 6.438, 11.395], [5.789, 7.458, 16.81], [6.931, 3.223, 15.076], [7.398, 1.787, 10.975], [2.373, 6.858, 19.162], [5.57, 2.376, 17.189], [2.906, 3.397, 13.748], [1.621, 1.03, 15.941], [10.456, 1.028, 16.99], [0.704, 5.56, 19.286]]}, "run_times": ["melt and quench of 2 cells with the learned potential PET-MAD, 64 runs (173 atoms): 2,969 to 5,810 s each on 4 vCPUs (AMD EPYC, Intel Xeon).", "r²SCAN relaxation in VASP, 127 runs (173 atoms): 1,730 to 6,597 s each on 16 vCPUs (AMD EPYC, Intel Xeon).", "HSE06 single point in VASP, 4 runs (173 atoms): 1,782 to 3,195 s each on 16 vCPUs (AMD EPYC, Intel Xeon).", "r²SCAN relaxation in VASP, with no result as it passed its time limit: 24,004 s on 16 vCPUs (Intel Xeon)."]}